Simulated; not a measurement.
{"formula": "NH4Sn(SO4)F", "space_group": "P2_1/c", "property": "Bader charges", "method": {"name": "r²SCAN+rVV10, with Bader's analysis of the density", "program": "our DFT code", "known_error": "In our tests on over 100 crystals, our DFT code's and VASP's mean charges of an element differed by 0.01 e in the median, and by about 0.3 e at most, in perchlorates, where our DFT code's match a calculation with all the electrons."}, "notes": ["A Bader charge is not an oxidation state: in a salt it's usually smaller, and in an alloy it also counts how the atoms share the space.", "Our own script averages the atoms' charges, and gives any maximum of the density on a bond between two like atoms of a non-metal or metalloid to those atoms.", "The values leave out spin–orbit coupling.", "The remaining notes are on the crystal's structure and ground state.", "The gap in r²SCAN+rVV10 is typically 20 to 30% too narrow, by our tests."], "caution": "The crystal's structure or ground state is in some doubt; see the notes after the results.", "values": {"mean_charges_e": {"N": -1.18, "H": 0.51, "Sn": 1.54, "S": 4.05, "O": -1.42, "F": -0.78}, "mean_basin_volumes_Å3": {"N": 15.7, "H": 2.6, "Sn": 23.9, "S": 3.5, "O": 16.0, "F": 16.0}}, "structure": {"cell": {"a": 4.79, "b": 13.935, "c": 8.107, "beta": 89.87}, "sites": [["N", "4e", 0.2354, 0.0518, 0.2399], ["H", "4e", 0.048, 0.0743, 0.2885], ["H", "4e", 0.2325, 0.06, 0.1138], ["H", "4e", 0.2641, -0.0198, 0.2645], ["H", "4e", 0.3979, 0.0902, 0.2901], ["Sn", "4e", 0.1823, 0.7388, 0.9757], ["S", "4e", 0.2793, 0.1443, 0.765], ["O", "4e", 0.1231, 0.1307, 0.6063], ["O", "4e", 0.2045, 0.2405, 0.8323], ["O", "4e", 0.2161, 0.0674, 0.8805], ["O", "4e", 0.4162, 0.6439, 0.7753], ["F", "4e", 0.2708, 0.6309, 0.1363]], "relaxed_in": "r²SCAN+rVV10", "starting_structure": "a measured one from the Crystallography Open Database"}, "ground_state": {"method": "r²SCAN+rVV10", "program": "our DFT code", "energy_above_hull_meV_per_atom": 45, "magnetic_order": "none"}, "notes_on_the_results": {"notes": ["The remaining notes are on the crystal's structure and ground state.", "Learned potentials relaxed some other structures of this formula and put them higher, and DFT didn't calculate them, so one may still be lower."]}, "run_times": {"this_property": ["Our DFT code, r²SCAN+rVV10 single point with Bader charges (48 atoms, 72 k-points): 39 s on 16 vCPUs (AMD EPYC)."]}}